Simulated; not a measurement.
{"conductor": "TiSi2 (C54)", "space_group": "Fddd", "boundary": "(113) twin boundary", "disorientation_deg": 69, "guest": "C in place of Si", "series": ["The resistance that guests add to the (113) twin boundary of TiSi2 (C54)", "The resistance that C adds to conductors' grain boundaries"], "method": "Landauer transmission at zero bias between two semi-infinite perfect crystals, from plane-wave PAW DFT in our DFT code, in r²SCAN, PBEsol and LAK (the meta-GGA of Lebeda, Aschebrock and Kümmel), all on one structure. The junction's potential comes from a slab of 256 atoms, with about 15 Å or more of each crystal, k-points that span 38 Å or more, a Gaussian smearing of 0.1 eV and no search for lower electronic states. Each crystal's potential comes from a bulk run of its own. The plane waves fade out smoothly around 390 eV in r²SCAN, 390 eV in PBEsol and 570 eV in LAK. The conductance per area, G, is averaged over the electrons' energies at 300 K, with the atoms at rest, and is summed over 409 inequivalent k-points in r²SCAN, which the program refined. With G₁ and G₂ the perfect crystals' ballistic conductances, the specific resistance is 1/G − (1/G₁ + 1/G₂)/2, a formula that takes the arriving electrons' directions to be randomised. 1 fΩ m² is 10⁻¹⁵ Ω m². Those sizes and methods are of the cell with 1.4 guests per nm². The clean boundary has the same cutoffs, in its own repeat.", "structure_found_by": "The clean boundary is flat, ordered and at 0 K. 7,218 trials on interatomic potentials, ranked by the learned potential PET-MAD, proposed its forms, at the crystal's own composition. r²SCAN relaxed the best in a periodic bicrystal, whose boundaries are about 14 Å apart, and this is the lowest that ended soundly, or the simplest that ties with it. It was then set between two perfect crystals at r²SCAN's lattice, which were held at the offset of that bicrystal's grains, and r²SCAN relaxed the 20 Å between them again, in a slab with about 7 Å or more of each. At 1.4 guests per nm², a learned potential proposed the guest's sites, r²SCAN relaxed 7 of them, and the lowest sound one was taken. Every cell was relaxed as a bicrystal with guests at one of its two boundaries, whose grains could part and slide, and then between perfect crystals as the clean one was. The guests are an ordered array, and not a random one. The dilute guest had no moment over 0.1 μB, so no cell has spin.", "tests": "On 15 ordered grain boundaries in 11 conductors, 25 Å of each crystal in the slab changed the resistance by at most 0.5%. Relaxing a region about 10 Å thicker around each of those boundaries changed its resistance by at most 2%. As a second code, SIESTA with TBtrans repeated 200 of our smaller ordered boundaries in PBEsol, on the same structures and by the same formula. Of those, 95 had a guest, and 183 were drawn at random. It gave no result on 2 more. Our DFT code's whole resistance differed from SIESTA's by a median 1.3%, and by at most 20%. In seven null tests, in which the guest was the host's own atom in a shaken supercell, the resistance came within 1.5% of the clean boundary's, and our margin for a real change is twice that. Without the refined run, what the guests add in the main method moved by a median 0.2% of the clean boundary's resistance, and by at most 3%, in 51 cells of 19 cases. A null test at copper's coherent twin was then 3.6% off, so without that run the margin is 7% at a boundary that reflects under a tenth.", "lab_check": "We found no usable measurement of what a known amount of an impurity adds to a boundary's resistance. On elemental metals' clean boundaries this method missed its lab check, as in earlier studies, since real polycrystals resisted up to several times as much.", "the_dilute_site": {"about": "In r²SCAN, PBEsol and RPBE, on r²SCAN's structures, scaled to each method's lattice, at a fixed length and at 0 K. A negative energy favours the boundary over the guest's lowest such site in the bulk. In 20 tests, twice the area moved such an energy by about 0.04 eV on average (3 to 6% of the mean size), and by 0.2 eV at most. The lab check above isn't of these energies.", "sort": "in place of Si", "distance_from_the_boundary's_plane_A": 1.24, "segregation_energy_eV": {"r²SCAN": -1.82, "PBEsol": -1.9, "RPBE": -1.64}}, "by_coverage": [{"guests_per_nm2": 1.4, "guests'_spacing_along_their_rows_and_between_those_A": [8.3, 8.6], "doubts": ["Some of these results are doubtful; see the notes after them."], "results": {"r²SCAN": {"specific_resistance_fOhm_m2": 1.64, "conductance_per_fOhm_m2": 0.3024, "perfect_crystal's_ballistic_conductance_per_fOhm_m2": 0.601, "percent_of_channels_reflected": 49.7, "program's_estimate_of_the_k_sum's_error_in_the_conductance_percent": 0.7}, "PBEsol": {"specific_resistance_fOhm_m2": 1.63, "conductance_per_fOhm_m2": 0.3035, "perfect_crystal's_ballistic_conductance_per_fOhm_m2": 0.601, "percent_of_channels_reflected": 49.5, "program's_estimate_of_the_k_sum's_error_in_the_conductance_percent": 0.7}, "LAK": {"specific_resistance_fOhm_m2": 1.62, "conductance_per_fOhm_m2": 0.3053, "perfect_crystal's_ballistic_conductance_per_fOhm_m2": 0.604, "percent_of_channels_reflected": 49.5, "program's_estimate_of_the_k_sum's_error_in_the_conductance_percent": 0.7}}, "clean_boundary's_specific_resistance_fOhm_m2": {"r²SCAN": 1.67, "PBEsol": 1.66, "LAK": 1.66}, "added_resistance_fOhm_m2": {"r²SCAN": -0.03, "PBEsol": -0.03, "LAK": -0.04}, "added_as_percent_of_the_clean": {"r²SCAN": -2, "PBEsol": -2, "LAK": -2}, "agreement": "The change is within our margin of 3% in every method.", "in_r²SCAN": {"guest's_neighbours_within_1.25_times_its_shortest_bonds_A": {"Si": [1.95, 1.97, 1.97], "Ti": [2.39, 2.42]}, "widening_over_the_clean_boundary_A": -0.15, "grains'_slide_from_the_start_A": 0.25, "largest_change_in_a_distance_under_3.5_A_from_the_start_A": 0.17, "guest's_Bader_charge_e": -2.53}, "notes_on_the_results": {"doubts": ["In r²SCAN and PBEsol and LAK this cell or the clean one lacks the second, refined self-consistent run, so their difference is less sure."]}}], "the_boundary": {"about": "In r²SCAN, for the clean boundary in the periodic bicrystal. A bond joins unlike atoms within 3.47 Å. An atom is disturbed if its neighbours lie, as a root mean square, over a tenth of the shortest bond from their places in either grain.", "lattice_constants_A": [4.779, 8.228, 8.521], "energy_J_m2": 1.369, "excess_volume_A3_per_A2": 0.21, "repeat's_area_A2": 35.8, "the_boundary's_plane_is": "no mirror or glide plane", "disturbed_atoms_per_nm2": 33.5, "net_bonds_missing_per_nm2": 5.6, "shortest_distances_A": {"bicrystal": {"Si–Si": 2.27, "Si–Ti": 2.44, "Ti–Ti": 3.12}, "bulk": {"Si–Si": 2.52, "Si–Ti": 2.55, "Ti–Ti": 3.19}}}, "structure_at_1.4_guests_per_nm2": {"guest's_place_among_the_atoms_between_counted_from_0": 44, "repeat_in_the_plane_A": [[9.5151, 0.0, 0.0], [3.6002, 7.5218, 0.0]], "lower_crystal": {"fills_the_heights_below_A": 4.012, "vectors_A": [[-4.7576, 0.0, 0.0], [1.1574, -7.5218, 0.0], [-2.3574, 3.4055, 2.3408]], "atoms_A": [["Ti", 9.509, 3.469, 8.986], ["Ti", 10.688, 2.973, 6.06], ["Si", 13.023, 1.923, 2.753], ["Si", 10.711, 3.03, 3.514], ["Si", 13.089, 1.823, 5.27], ["Si", 8.287, 4.122, 6.85]]}, "atoms_between_A": [["Ti", 8.309, 4.18, 4.298], ["Ti", 3.552, 4.18, 4.299], ["Si", 1.134, 0.715, 4.508], ["Si", 5.887, 0.715, 4.508], ["Si", 10.668, 5.325, 5.085], ["Si", 5.907, 5.326, 5.089], ["Si", 3.573, 1.822, 5.261], ["Si", 8.335, 1.823, 5.262], ["Si", 8.353, 6.435, 5.851], ["Si", 3.598, 6.441, 5.852], ["Ti", 10.692, 2.972, 6.062], ["Ti", 5.934, 2.971, 6.061], ["Ti", 2.355, 0.063, 6.648], ["Ti", 7.113, 0.063, 6.641], ["Si", 8.288, 4.12, 6.844], ["Si", 3.526, 4.127, 6.841], ["Si", 4.713, 1.205, 7.423], ["Si", 9.464, 1.217, 7.437], ["Si", 10.725, 5.231, 7.591], ["Si", 5.981, 5.228, 7.603], ["Si", 7.165, 2.32, 8.198], ["Si", 2.403, 2.321, 8.207], ["Ti", 8.333, 6.374, 8.392], ["Ti", 3.576, 6.386, 8.394], ["Ti", 4.754, 3.469, 8.961], ["Ti", 9.518, 3.475, 8.979], ["Si", 7.089, 0.012, 9.184], ["Si", 2.327, 0.025, 9.2], ["Si", 2.374, 4.59, 9.738], ["Si", 7.102, 4.608, 9.778], ["Si", 4.774, 1.106, 9.933], ["Si", 9.571, 1.115, 9.961], ["Si", 9.561, 5.713, 10.514], ["Si", 4.792, 5.73, 10.526], ["Ti", 7.148, 2.244, 10.769], ["Ti", 2.393, 2.252, 10.782], ["Ti", 11.926, 6.895, 11.325], ["Ti", 7.156, 6.862, 11.328], ["Si", 4.897, 3.462, 11.417], ["Si", 9.472, 3.425, 11.54], ["Si", 5.889, 0.457, 12.056], ["Si", 2.27, 4.555, 12.197], ["Si", 1.136, 0.454, 12.213], ["Si", 7.26, 4.44, 12.359], ["C", 3.653, 3.367, 12.938], ["Si", 8.458, 1.73, 12.96], ["Si", 3.583, 1.42, 13.031], ["Ti", 9.47, 5.635, 13.055], ["Ti", 4.677, 5.52, 13.055], ["Ti", 1.347, 2.649, 13.611], ["Ti", 5.957, 2.617, 13.641], ["Si", 11.887, 6.688, 13.732], ["Si", 6.962, 6.66, 13.778], ["Si", 6.257, 4.667, 14.914], ["Si", 10.963, 4.693, 14.937], ["Si", 1.35, 0.174, 14.991], ["Si", 4.997, 0.742, 15.034], ["Si", 7.47, 0.983, 15.156], ["Ti", 3.817, 3.482, 15.351], ["Ti", 8.543, 3.467, 15.412], ["Ti", 12.301, 6.442, 16.127], ["Si", 1.476, 2.362, 16.164], ["Ti", 7.434, 6.429, 16.199], ["Si", 6.149, 2.586, 16.342], ["Si", 9.769, 5.338, 16.875], ["Si", 5.038, 5.291, 16.884], ["Si", 3.715, 1.363, 17.041], ["Si", 8.657, 1.286, 17.14], ["Si", 2.641, 4.147, 17.596], ["Si", 7.452, 4.192, 17.653], ["Ti", 6.183, 0.194, 17.723], ["Ti", 1.458, 0.145, 17.746], ["Ti", 9.821, 3.072, 18.4], ["Ti", 5.023, 3.067, 18.467], ["Si", 12.193, 6.485, 18.629], ["Si", 7.455, 6.526, 18.67], ["Si", 7.42, 1.894, 19.208], ["Si", 2.668, 1.882, 19.235], ["Si", 9.775, 5.407, 19.395], ["Si", 5.008, 5.413, 19.399], ["Si", 9.75, 0.794, 19.944], ["Si", 4.996, 0.81, 19.954], ["Ti", 2.655, 4.26, 20.164], ["Ti", 7.413, 4.258, 20.184], ["Ti", 10.998, 7.172, 20.76], ["Ti", 6.234, 7.174, 20.773], ["Si", 9.819, 3.102, 20.953], ["Si", 5.058, 3.112, 20.986], ["Si", 8.637, 6.02, 21.557], ["Si", 3.875, 6.013, 21.557], ["Si", 2.61, 2.007, 21.738], ["Si", 7.371, 2.001, 21.73], ["Si", 10.949, 4.907, 22.307], ["Si", 6.19, 4.913, 22.316], ["Ti", 5.011, 0.852, 22.508], ["Ti", 9.767, 0.853, 22.502], ["Ti", 3.834, 3.764, 23.107], ["Ti", 8.595, 3.761, 23.098], ["Si", 11.012, 7.227, 23.307], ["Si", 6.254, 7.231, 23.313], ["Si", 1.473, 2.609, 23.895], ["Si", 6.234, 2.61, 23.894], ["Si", 8.57, 6.118, 24.066], ["Si", 3.813, 6.12, 24.068]], "upper_crystal": {"fills_the_heights_above_A": 24.359, "vectors_A": [[4.7576, 0.0, 0.0], [-1.1574, 7.5218, 0.0], [2.3574, -3.4055, 2.3408]], "atoms_A": [["Ti", 12.149, 4.472, 27.783], ["Ti", 10.97, 4.968, 24.857], ["Si", 8.635, 6.017, 21.55], ["Si", 10.947, 4.91, 22.311], ["Si", 8.569, 6.117, 24.067], ["Si", 13.371, 3.818, 25.647]]}}, "run_times": ["r²SCAN relaxation between two leads, in our DFT code (88 atoms): 13 s on one H200.", "r²SCAN relaxation of a bicrystal and its third vector, in our DFT code, 2 runs (144 atoms): 223 to 292 s each on 32 vCPUs (AMD EPYC 9755).", "r²SCAN relaxation between two leads, in our DFT code (176 atoms): 369 s on 32 vCPUs (Intel Xeon).", "r²SCAN transmission in our DFT code (256 atoms): 181 s on one H100.", "PBEsol transmission in our DFT code (256 atoms): 176 s on one H100.", "LAK transmission in our DFT code (256 atoms): 306 s on one H100.", "r²SCAN transmission in our DFT code (128 atoms): 1,047 s on 32 vCPUs (AMD EPYC).", "PBEsol transmission in our DFT code (128 atoms): 2,502 s on 32 vCPUs (Intel Xeon).", "LAK transmission in our DFT code (128 atoms): 3,132 s on 32 vCPUs (Intel Xeon)."]}